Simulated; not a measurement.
{"formula": "YCuMgSe3", "space_group": "Cmcm", "property": "electric field gradients and quadrupole couplings", "method": {"name": "r²SCAN", "program": "dft", "known_error": "In our tests on 74 crystals, 83 quadrupole couplings of various elements lay typically 10% from the measured ones, and within 25% four times in five, though small ones can be far off."}, "notes": ["The gradients are for atoms at rest. Vzz is the tensor's principal value of largest size. A coupling is the size of eQVzz/h, for the isotope's tabulated quadrupole moment Q (Stone, IAEA, INDC(NDS)-0833, 2021). A site's number counts its element's sites in the structure's order.", "The remaining notes are on the crystal's structure and ground state.", "r²SCAN puts Cu's and Ag's filled d levels too high, so such a compound's gap is typically 0.6 to 1.1 eV too narrow, and can close."], "values": {"sites": {"Y": {"Vzz_1e21_V_per_m2": 2.92, "asymmetry": 0.05}, "Cu": {"Vzz_1e21_V_per_m2": 1.39, "asymmetry": 0.3, "Vzz_axis": "along a", "isotope": "63Cu", "quadrupole_coupling_size_MHz": 7.39, "highest_NQR_line_MHz": 3.75}, "Mg": {"Vzz_1e21_V_per_m2": -0.67, "asymmetry": 0.11, "isotope": "25Mg", "quadrupole_coupling_size_MHz": 3.23, "highest_NQR_line_MHz": 0.967}, "Se1": {"Vzz_1e21_V_per_m2": -9.19, "asymmetry": 0.1}, "Se2": {"Vzz_1e21_V_per_m2": 6.19, "asymmetry": 0.32}}}, "structure": {"cell": {"a": 3.85, "b": 12.762, "c": 10.687}, "sites": [["Y", "4a", 0, 0, 0], ["Cu", "4c", 0, 0.4804, 0.25], ["Mg", "4c", 0, 0.7684, 0.25], ["Se", "4c", 0, 0.1018, 0.25], ["Se", "8f", 0, 0.3532, 0.082]], "relaxed_in": "r²SCAN", "starting_structure": "a calculated one from the Open Quantum Materials Database"}, "ground_state": {"method": "r²SCAN", "program": "dft", "energy_above_hull_meV_per_atom": 104, "magnetic_order": "none"}, "notes_on_the_results": {"notes": ["By Löwdin's projections, Cu's d orbitals hold 9.80 electrons, and dxy + dx²−y² − (dxz + dyz)/2 − dz² is −0.03, with z along the axis of Vzz. These counts move charge from anions to cations, so they compare only between sites with like neighbours, and to about 0.03 electron. A positive imbalance makes Vzz more positive, but uneven p orbitals, which aren't counted, often outweigh it."]}, "run_times": {"this_property": ["r²SCAN single point with electric field gradients (12 atoms, 180 k-points): 19 s on 4 vCPUs (AMD EPYC).", "r²SCAN single point (12 atoms, 180 k-points): 26 s on 4 vCPUs (AMD EPYC).", "Together these used 3.0 vCPU-minutes."]}}